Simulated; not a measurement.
{"material": "amorphous Si₇₅B₂₅ oxynitride with 51% N", "nominal_atomic_percent": {"B": 10.02, "N": 30.55, "O": 29.35, "Si": 30.07}, "how_its_cells_were_made": "The learned potential PET-MAD-S 1.6 cooled 6 melts of about 99 atoms (starting temperature 3700 to 4400 K) at 100 to 120 K/ps, with its pressure corrected to DFT's, to 45% of their starting temperature, and then to 300 K in a few ps. VASP, in r²SCAN+rVV10 without spin, then relaxed each glass's atoms and volume at 0 K. Springs kept the hot anions from pairing. So fast a quench leaves more disorder than a real glass has, and the composition may really crystallise or unmix.", "caution": "Some of these results are doubtful; see the notes after them.", "cell": "Number 2 of 6. One cell's values scatter about the glass's.", "atoms_in_the_cell": {"B": 10, "N": 30, "O": 28, "Si": 29}, "structure": {"method": "A learned potential's quench, last relaxed in r²SCAN+rVV10 by our DFT code.", "cubic_cell_side_angstrom": 10.698, "positions_angstrom": {"B": [[8.01, 8.68, 5.73], [4.73, 6.08, 0.76], [9.7, 7.05, 0.28], [4.89, 10.04, 9.98], [3.92, 5.24, 9.26], [1.06, 9.89, 5.15], [9.76, 4.33, 8.46], [2.91, 4.38, 7.05], [3.76, 5.8, 5.21], [3.53, 7.68, 10.22]], "N": [[2.18, 7.32, 9.89], [6.81, 8.11, 5.12], [8.8, 7.57, 6.23], [7.93, 5.22, 4.9], [6.01, 6.18, 1.5], [9.01, 6.13, 1.04], [9.62, 3.99, 9.78], [6.31, 1.26, 2.32], [2.54, 1.29, 10.6], [0.22, 10.43, 4.37], [9.17, 0.72, 2.41], [5.65, 3.13, 4.32], [10.37, 4.37, 3.42], [9.18, 5.64, 8.05], [1.71, 9.42, 6.24], [0.7, 7.33, 7.89], [10.5, 1.63, 0.16], [10.21, 8.06, 10.39], [6.17, 10.47, 10.51], [2.53, 4.11, 3.41], [1.42, 9.83, 9.1], [3.87, 9.08, 10.46], [4.38, 6.38, 10.09], [1.01, 1.93, 2.59], [7.78, 2.13, 0.51], [3.15, 5.42, 8.05], [3.71, 6.01, 1.8], [3.59, 4.46, 5.78], [9.96, 3.3, 7.35], [2.31, 3.59, 0.73]], "O": [[1.0, 5.77, 1.65], [7.32, 7.99, 0.03], [10.03, 9.9, 7.63], [4.24, 9.11, 5.44], [9.76, 6.73, 3.48], [3.77, 1.75, 4.01], [2.01, 3.43, 7.41], [8.82, 10.22, 10.59], [0.85, 2.71, 5.17], [7.34, 3.7, 7.92], [8.26, 1.22, 7.84], [0.44, 10.22, 1.61], [4.82, 5.93, 4.3], [5.8, 10.67, 4.41], [6.63, 6.12, 7.19], [5.07, 8.26, 3.11], [7.6, 9.41, 8.49], [4.18, 3.92, 9.57], [2.91, 6.86, 5.44], [4.23, 0.16, 9.06], [7.92, 2.56, 5.6], [7.07, 5.55, 9.83], [10.64, 5.75, 5.83], [3.38, 8.01, 7.68], [8.09, 10.02, 5.98], [4.95, 2.2, 0.35], [8.01, 3.21, 3.11], [1.02, 1.14, 7.24]], "Si": [[7.38, 6.61, 5.81], [10.04, 6.7, 7.05], [9.21, 2.61, 10.45], [3.89, 3.41, 4.37], [9.83, 0.2, 0.88], [1.35, 2.1, 0.88], [7.35, 6.42, 0.47], [0.74, 2.67, 6.78], [3.07, 8.35, 6.15], [4.95, 6.66, 2.83], [10.22, 5.7, 2.28], [7.92, 1.84, 2.26], [1.0, 3.28, 3.67], [3.54, 2.77, 10.54], [2.41, 4.91, 1.87], [0.1, 0.51, 2.96], [2.82, 10.45, 9.86], [5.39, 1.43, 3.76], [0.89, 10.29, 7.57], [6.23, 1.31, 0.61], [5.53, 9.07, 4.48], [7.53, 5.29, 8.3], [8.49, 10.35, 7.5], [8.37, 2.69, 7.14], [7.29, 3.63, 4.52], [9.66, 5.48, 4.56], [2.33, 6.86, 8.24], [7.49, 9.46, 10.11], [0.82, 8.22, 9.43]]}}, "density": {"method": "The volume that VASP's r²SCAN+rVV10 gave after the learned potential's quench.", "known_error": "It was 4% from the measured density (root mean square) in 45 oxide glasses and dense films.", "g_per_cm3": 2.43}, "thermal_conductivity": {"method": "Calculated by the harmonic theory of Allen and Feldman, in r²SCAN+rVV10 without spin, by our plane-wave PAW DFT code. That relaxed the cell's atoms again at its volume, to 0.003 eV/Å, and found its force constants by perturbation theory, at 500 eV and Γ. They were interpolated to 4×4×4 wavevectors, with the long-ranged forces of the Born charges. A mode's diffusivity sums its couplings to the others by the heat flux, and we gave that sum's delta function a Gaussian's standard deviation of 1.9 meV, which is four spacings of the lower half of the modes. The modes have Bose–Einstein statistics, and the structure is frozen at every temperature. Anharmonicity, the long free paths of sound waves, any electrons' heat and a film's interfaces are left out.", "known_error": "It usually reads low, and it failed its check on films. For about 55 bulk oxide glasses at room temperature, it gave a median 0.8 of the measured value, and 0.65 to 1.1 for eight in ten. About a quarter of those were measured as diffusivities, which we multiplied by our own heat capacities. For 19 oxide and nitride films the median was 0.8 too, but that range was 0.5 to 1.6, and it predicted the changes between one laboratory's films no better than assuming none. In–Zn and In–Ga–Zn oxides read 0.45 to 0.75, and no oxide of Hf or Zr could be checked. Other temperatures are nearly unchecked, and the cold values can be much lower still, as Si₃N₄'s was at 100 K.", "at_300_k_w_per_m_k": 0.984, "along_x_y_and_z_at_300_k_w_per_m_k": [1.01, 1.02, 0.916], "by_temperature_w_per_m_k": {"100 K": 0.412, "150 K": 0.62, "200 K": 0.777, "250 K": 0.894, "300 K": 0.984, "400 K": 1.11, "500 K": 1.18, "600 K": 1.23}}, "dielectric_response": {"method": "Perturbation theory in r²SCAN+rVV10 by our DFT code, on a shifted 2×2×2 mesh, with the ions' part from the harmonic modes at Γ. One soft mode can dominate that part in a cell.", "known_error": "These weren't themselves checked against measurements. In 356 oxide cells both constants were a median 2% above those of a method in VASP, whose static constant erred by about 25% against measured oxides. That one was 1.6 to 1.8 times too high for five of nine films with much La or Zr, and only 0.4 to 0.6 of the four highest measured constants, those of Nb₂O₅, SrTa₂O₆, LaLuO₃ and a bismuth borate.", "electronic_dielectric_constant": 2.92, "static_dielectric_constant": 5.28, "mean_born_charges_e": {"B": 1.97, "N": -2.09, "O": -1.78, "Si": 3.21}}, "notes_on_the_results": {"caution": ["In this cell, as last relaxed in r²SCAN+rVV10 by our DFT code, boron has only two neighbours within 2 Å at 2 of 10 sites. The learned potential's fast quench often leaves such atoms, which a real glass needn't have. In r²SCAN+rVV10, cells with them typically have a harmonic mode at 1,800 to 2,100 cm⁻¹, which cells without them lack."]}, "run_times": ["r²SCAN+rVV10 relaxation, perturbation theory with a field and Allen–Feldman sums in our DFT code (97 atoms): 314 s on 16 vCPUs (AMD EPYC)."]}